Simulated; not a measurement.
{"formula": "CaY2Pd", "space_group": "Cmcm", "property": "Bader charges", "method": {"name": "r²SCAN, with Bader's analysis of the density", "program": "our DFT code", "known_error": "In our tests on over 100 crystals, our DFT code's and VASP's mean charges of an element differed by 0.01 e in the median, and by about 0.3 e at most, in perchlorates, where our DFT code's match a calculation with all the electrons."}, "notes": ["A Bader charge is not an oxidation state: in a salt it's usually smaller, and in an alloy it also counts how the atoms share the space.", "Our own script averages the atoms' charges, and gives any maximum of the density on a bond between two like atoms of a non-metal or metalloid to those atoms.", "Electrons between the atoms, as in an electride, count as an atom's unless the density has a maximum there.", "The remaining notes are on the crystal's structure and ground state.", "r²SCAN can give a metal moments that are too large, or that the real one lacks, and can choose the wrong order."], "caution": "The crystal's structure or ground state is in some doubt; see the notes after the results.", "structure": {"cell": {"a": 3.904, "b": 12.59, "c": 9.486}, "sites": [["Ca", "4c", 0, 0.0722, 0.25], ["Y", "8f", 0, 0.3558, 0.0619], ["Pd", "4c", 0, 0.7623, 0.25]], "relaxed_in": "r²SCAN", "starting_structure": "a calculated one from the Alexandria database"}, "values": {"mean_charges_e": {"Ca": 1.21, "Y": 0.7, "Pd": -2.6}, "mean_basin_volumes_Å3": {"Ca": 17.3, "Y": 29.5, "Pd": 40.3}}, "ground_state": {"method": "r²SCAN", "program": "our DFT code", "energy_above_hull_meV_per_atom": 67, "magnetic_order": "ferromagnetic", "kind_of_order_is_decided_in_this_method": false}, "notes_on_the_results": {"notes": ["The remaining notes are on the crystal's structure and ground state.", "The magnetic order is undecided, since a rougher run with opposed spins, which are slight within the atomic spheres, ended near or below parallel spins and wasn't followed up."]}, "run_times": {"this_property": ["Our DFT code, r²SCAN single point with Bader charges (8 atoms, 480 k-points, spin-polarised): 62 s on 16 vCPUs (AMD EPYC)."]}}